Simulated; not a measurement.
{"formula": "RbAuO", "space_group": "I4/mmm", "property": "surface energy and band edges", "of": {"face": "(1 0 1)", "termination": "half a plane of Rb, with O at 1.06 Å beneath it as cut"}, "method": {"name": "r²SCAN on a slab, with HSE06 for the band edges that are marked so", "program": "dft", "known_error": "In our tests on ten faces, ionisation energies were on average 0.4 eV off in HSE06 and 0.8 in r²SCAN, and up to 1.1 and 1.7 too low (MgO), and seven faces' affinities 0.3 and 0.4 eV off on average, and up to 0.9 and 1.2; the surface energy is untested."}, "notes": ["The cut leaves half of one plane on each side, and a face that ends in a whole plane can have very different values.", "The cut breaks 10.5 Rb–O (2.86 to 2.92 Å) bonds per nm², for the two new faces together.", "The slab is bare and stoichiometric. A learned potential (PET-OMat) chose its cut and starting positions, from which r²SCAN relaxed it, with its middle held. A reconstruction may have been missed.", "The values leave out spin–orbit coupling.", "The remaining notes are on the crystal's structure and ground state.", "In our tests on compounds of Rh, Ir, Pd, Pt or Au with oxygen or a halogen, the gap in r²SCAN was typically 30 to 50% narrower than HSE06's, which may itself be too wide."], "values": {"surface_energy_J_per_m2": 0.37, "ionisation_energy_eV": 2.73, "electron_affinity_eV": 0.94, "ionisation_energy_hse06_eV": 3.46, "electron_affinity_hse06_eV": 0.73, "gap_at_face_eV": 1.79, "tensile_surface_stress_averaged_over_directions_N_per_m": 0.2, "outer_atoms_move_out_from_slab_middle_A": {"Rb": -0.15}}, "structure": {"cell": {"a": 9.953, "c": 5.833}, "sites": [["Rb", "8i", 0.3063, 0, 0], ["Au", "8h", 0.3506, 0.3506, 0], ["O", "8j", 0.2116, 0.5, 0]], "relaxed_in": "r²SCAN", "starting_structure": "a calculated one from the Materials Project", "slab": {"atoms": 48, "thickness_A": 20.1, "surface_cell": {"a": 7.62, "b": 7.62, "gamma": 81.6}}}, "ground_state": {"method": "r²SCAN", "program": "dft", "energy_above_hull_meV_per_atom": 0, "magnetic_order": "none"}, "run_times": {"this_property": ["The learned potential PET-OMat, first guess at the structure, which DFT may not use (12 atoms): 9 s on 4 vCPUs (AMD EPYC).", "The learned potential PET-OMat, screening and relaxations of candidate slabs, 3 runs (at most 128 atoms): from 32 s (1 face) to 7.8 min (13 faces) on 16 vCPUs, summing to 9.7 min.", "r²SCAN relaxation in a fixed cell, 6 runs (cell with vacuum): from 11 s (24 atoms, 9 k-points, 4 steps) to 43 s (36 atoms, 9 k-points, 5 steps) on 16 vCPUs (AMD EPYC), summing to 2.7 min.", "r²SCAN single point, 6 runs: from 8 s (12 atoms, 4×4×4 k-mesh) to 37 s (48 atoms, 4 k-points, cell with vacuum) on 4 vCPUs (AMD EPYC), summing to 1.8 min.", "r²SCAN single point, 6 runs (cell with vacuum): from 12 s (36 atoms, 16 k-points) to 22 s (72 atoms, 9 k-points) on 16 vCPUs (AMD EPYC), summing to 99 s.", "r²SCAN single point with band energies, 3 runs (cell with vacuum): from 39 s (36 atoms, 16 k-points, bands at 26 k-points) to 55 s (48 atoms, 9 k-points, bands at 20 k-points) on 16 vCPUs (AMD EPYC), summing to 2.5 min.", "r²SCAN single point with band energies (12 atoms, 45 k-points, bands at 1 k-point): 8 s on 4 vCPUs (AMD EPYC).", "HSE06 single point with band energies (12 atoms, 45 k-points, bands at 2 k-points): 23 s on 16 vCPUs (AMD EPYC).", "HSE06 single point, 3 runs (cell with vacuum): from 28 s (24 atoms, 9 k-points) to 1.8 min (48 atoms, 4 k-points) on 16 vCPUs (AMD EPYC), summing to 2.8 min.", "Together these used 5.4 vCPU-hours.", "These runs were for 3 cuts of its faces together."]}}